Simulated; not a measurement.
{"formula": "Fe5Si3", "space_group": "P6_3/mcm", "property": "phonon spectrum", "method": {"name": "harmonic phonons by finite displacements in r²SCAN", "program": "Our DFT code for the forces and phonopy 4.13 for the interpolation, with our own scripts for the force constants and sums", "known_error": "In our tests of r²SCAN, 11 of 136 crystals with a measured structure had an imaginary mode, and in 7 crystals whose lowest mode was at 20i to 73i cm⁻¹, VASP's lay within 9 cm⁻¹ of it."}, "notes": ["The force constants are from frozen waves at 6 distinct wavevectors, on a superlattice that is at least 9 Å across.", "Its magnetic state has less symmetry than its space group, as has any distortion that comes with it, which can split modes, and where it makes two kinds of one named point, the softer is listed.", "The electrons are smeared by 0.15 eV, which weakens any anomaly that comes from the Fermi surface.", "The zone's boundary is listed only where a wave doubles the cell.", "The k-points can move a metal's low modes far: in our tests a denser mesh raised one by half in one metal, and made a large imaginary one real in another.", "The dispersion's lines are in the reciprocal axes of the conventional cell, and run from Γ up to the wave that doubles the primitive cell. A point with * is interpolated, which is least sure for the lowest branches, and can make a real mode imaginary. On a superlattice under 10 Å across, a low mode with * can be off by half or more, as one was in our test of HfVGe. The moments make some equivalent directions unlike. Each line is only one of those, and its indices don't say which.", "A negative frequency is an imaginary one.", "The remaining notes are on the crystal's structure and ground state.", "r²SCAN puts the magnetic metals Cr, Fe and Co too low in energy beside many of their compounds, so one that has been made can seem unstable, most of all where that element is among its competing phases.", "r²SCAN can give a metal moments that are too large, or that the real one lacks, and can choose the wrong order."], "caution": "Some of these results are doubtful; see the notes after them.", "values": {"has_imaginary_modes": true, "most_imaginary_frequency_cm-1": -164, "most_imaginary_at": "M", "highest_frequency_cm-1": 476, "optical_frequencies_at_gamma_cm-1": [-132, 99, 115, 129, 135, 139, 149, 152, 159, 161, 167, 176, 181, 199, 200, 203, 206, 211, 212, 214, 224, 227, 230, 268, 268, 277, 291, 294, 325, 330, 333, 334, 341, 355, 368, 382, 382, 408, 413, 418, 434, 436, 448, 449, 476], "frequencies_at_zone_boundary_cm-1": {"M": [-164, 20, 60, 90, 103, 120, 126, 127, 132, 140, 162, 163, 172, 172, 179, 184, 186, 187, 211, 212, 214, 216, 220, 222, 228, 229, 234, 255, 268, 285, 287, 314, 315, 323, 337, 342, 354, 357, 373, 378, 403, 415, 427, 435, 442, 459, 459, 464], "L": [-127, -127, 86, 86, 143, 143, 149, 149, 162, 162, 166, 166, 170, 170, 191, 191, 199, 199, 206, 206, 210, 210, 223, 223, 231, 231, 284, 284, 284, 284, 302, 302, 311, 311, 333, 333, 340, 340, 376, 376, 408, 408, 439, 439, 446, 446, 449, 449], "A": [-62, -62, 81, 81, 116, 116, 141, 141, 155, 155, 159, 159, 167, 167, 191, 191, 198, 198, 207, 207, 215, 215, 237, 237, 244, 244, 266, 266, 300, 300, 302, 302, 312, 312, 332, 332, 365, 365, 378, 378, 403, 403, 434, 434, 440, 440, 454, 454]}, "dispersion_cm-1": {"(ζ, 0, 0)": {"ζ = 0": [-132, 0, 0, 0, 99, 115, 129, 135, 139, 149, 152, 159, 161, 167, 176, 181, 199, 200, 203, 206, 211, 212, 214, 224, 227, 230, 267, 268, 277, 291, 294, 325, 330, 333, 334, 341, 355, 368, 382, 382, 408, 413, 418, 434, 436, 448, 449, 476], "ζ = 1/4*": [-149, 28, 36, 98, 100, 110, 114, 127, 134, 142, 152, 164, 167, 172, 174, 180, 185, 192, 208, 209, 213, 214, 215, 221, 229, 232, 261, 262, 273, 289, 289, 323, 326, 334, 335, 341, 342, 370, 371, 385, 401, 415, 427, 428, 441, 454, 454, 471], "ζ = 1/2": [-164, 20, 60, 90, 103, 120, 126, 127, 132, 140, 162, 163, 172, 172, 179, 184, 186, 187, 211, 212, 214, 216, 220, 222, 228, 229, 234, 255, 268, 285, 287, 314, 315, 323, 337, 342, 354, 357, 373, 378, 403, 415, 427, 435, 442, 459, 459, 464]}, "(ζ, ζ, 0)": {"ζ = 0": [-132, 0, 0, 0, 99, 115, 129, 135, 139, 149, 152, 159, 161, 167, 176, 181, 199, 200, 203, 206, 211, 212, 214, 224, 227, 230, 267, 268, 277, 291, 294, 325, 330, 333, 334, 341, 355, 368, 382, 382, 408, 413, 418, 434, 436, 448, 449, 476], "ζ = 5/24*": [-140, 54, 56, 86, 102, 111, 113, 129, 140, 151, 154, 163, 168, 168, 171, 179, 185, 192, 206, 206, 213, 214, 217, 225, 228, 236, 248, 263, 271, 285, 287, 321, 327, 327, 335, 341, 343, 364, 372, 385, 401, 412, 424, 435, 443, 456, 459, 467], "ζ = 1/3*": [-122, 64, 67, 79, 88, 113, 122, 125, 143, 145, 156, 161, 163, 178, 178, 181, 187, 200, 202, 209, 215, 221, 224, 225, 226, 231, 238, 249, 269, 283, 284, 313, 329, 332, 334, 338, 341, 357, 372, 390, 400, 412, 424, 437, 445, 458, 462, 463], "ζ = 1/2": [-95, 44, 66, 79, 98, 117, 126, 134, 139, 143, 156, 165, 167, 174, 176, 179, 187, 194, 195, 195, 204, 213, 224, 226, 231, 235, 238, 270, 273, 282, 286, 327, 329, 335, 335, 338, 342, 359, 377, 383, 401, 403, 423, 438, 450, 456, 461, 463]}, "(0, 0, ζ)": {"ζ = 0": [-132, 0, 0, 0, 99, 115, 129, 135, 139, 149, 152, 159, 161, 167, 176, 181, 199, 200, 203, 206, 211, 212, 214, 224, 227, 230, 267, 268, 277, 291, 294, 325, 330, 333, 334, 341, 355, 368, 382, 382, 408, 413, 418, 434, 436, 448, 449, 476], "ζ = 1/4*": [-117, 45, 62, 89, 96, 123, 126, 147, 149, 150, 151, 155, 161, 176, 193, 194, 199, 199, 202, 209, 210, 214, 225, 225, 227, 237, 257, 265, 285, 293, 299, 307, 323, 328, 332, 337, 357, 372, 382, 385, 399, 411, 423, 436, 440, 445, 445, 470], "ζ = 1/2": [-62, -62, 81, 81, 116, 116, 141, 141, 155, 155, 159, 159, 167, 167, 191, 191, 198, 198, 207, 207, 215, 215, 237, 237, 244, 244, 266, 266, 300, 300, 302, 302, 312, 312, 332, 332, 365, 365, 378, 378, 403, 403, 434, 434, 440, 440, 454, 454]}}, "density_of_states": {"bin_width_cm-1": 25, "percent_of_modes": [0, 1, 2, 3, 3, 6, 11, 8, 11, 7, 3, 6, 6, 7, 3, 4, 4, 7, 5, 0], "percent_imaginary": 3.1}, "mean_frequency_cm-1": null, "zero_point_energy_meV_per_atom": null, "vibrational_entropy_J_per_K_mol_atoms": null, "isochoric_heat_capacity_J_per_K_mol_atoms": null}, "structure": {"cell": {"a": 6.72, "c": 4.671}, "sites": [["Fe", "4d", "1/3", "2/3", 0], ["Fe", "6g", 0.2343, 0, 0.25], ["Si", "6g", 0.6011, 0, 0.25]], "relaxed_in": "r²SCAN", "starting_structure": "a measured one from the Crystallography Open Database"}, "ground_state": {"method": "r²SCAN", "program": "our DFT code", "energy_above_hull_meV_per_atom": 6, "magnetic_order": "antiferromagnetic"}, "notes_on_the_results": {"notes": ["The imaginary modes weren't calculated again with more k-points, although too few can make one where the bands are steep.", "There are imaginary modes at 6 of the 6 wavevectors that were calculated. The lowest calculated mode is 164i cm⁻¹ at M. It has 73% of its kinetic energy on Fe and 27% on Si, and moves the atoms mostly perpendicular to c. Si moves furthest. So in r²SCAN the crystal would distort at 0 K, but that functional can invent such a mode in a magnetic metal. In our test it gave a stable ferromagnet (hcp Co) a mode of about 250i cm⁻¹ in two codes, where PBEsol has a real one at 266 cm⁻¹.", "The sums over the modes don't count as values, since they need every mode to be real. With every imaginary mode, which is 3.1% of all, taken as a real one of the same size, the sums over the zone give a mean frequency of 256 cm⁻¹, a zero-point energy of 47.6 meV per atom, and at 298 K an entropy of 24.3 and a heat capacity of 21.6 J/(K·mol of atoms).", "The forces are those of its calculated antiferromagnetic order at 0 K.", "The remaining notes are on the crystal's structure and ground state.", "In its magnetic order, a distortion strains the crystal by up to 1.2% and shifts atoms by up to 0.09 Å, which is averaged out in the structure that is given."]}, "run_times": {"this_property": ["Our DFT code, r²SCAN single point, 66 runs (spin-polarised): from 48 s (32 atoms, 128 k-points) to 7.3 min (64 atoms, 64 k-points) on 16 vCPUs (AMD EPYC), summing to 5.3 h.", "phonopy, phonon spectrum and thermal properties from given force constants (16 atoms): 2 s on 4 vCPUs (Intel Xeon).", "phonopy, phonon density of states from given force constants (16 atoms): 1 s on 4 vCPUs (Intel Xeon).", "phonopy, phonon dispersion from given force constants (16 atoms): 2 s on 4 vCPUs (Intel Xeon).", "Together these used 85 vCPU-hours."]}}